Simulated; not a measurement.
{"formula": "Fe9(PO4)8", "space_group": "P-1", "property": "band gap", "method": {"name": "HSE06, without phonons or spin–orbit coupling", "program": "dft", "known_error": "In our tests on 44 magnetic insulators of 3d metals, HSE06 missed the measured gap, mostly an edge of absorption, by 0.7 eV on average, and was usually too wide."}, "notes": ["The least direct gap is taken within one spin.", "Coordinates of k are in the reciprocal axes of the conventional cell.", "The remaining notes are on the crystal's structure and ground state.", "r²SCAN+U can choose the wrong magnetic order, or give one to a crystal that really has none."], "caution": "The crystal's structure or ground state is in some doubt; see the notes after the results.", "structure": {"cell": {"a": 8.732, "b": 8.794, "c": 9.608, "alpha": 112.72, "beta": 104.91, "gamma": 98.99}, "sites": [["Fe", "1a", 0, 0, 0], ["Fe", "1e", 0.5, 0.5, 0], ["Fe", "1f", 0.5, 0, 0.5], ["Fe", "2i", 0.164, 0.7877, 0.5169], ["Fe", "2i", 0.2086, 0.3594, 0.4198], ["Fe", "2i", 0.3157, 0.7762, 0.0727], ["P", "2i", 0.1358, 0.5465, 0.6952], ["P", "2i", 0.1622, 0.949, 0.2635], ["P", "2i", 0.3132, 0.1087, 0.8866], ["P", "2i", 0.4287, 0.6223, 0.3438], ["O", "2i", 0.0096, 0.3855, 0.2846], ["O", "2i", 0.0732, 0.3494, 0.5749], ["O", "2i", 0.0952, 0.8124, 0.0841], ["O", "2i", 0.1193, 0.1132, 0.2675], ["O", "2i", 0.1026, 0.893, 0.3741], ["O", "2i", 0.2572, 0.5839, 0.8587], ["O", "2i", 0.2257, 0.6167, 0.6017], ["O", "2i", 0.2223, 0.0375, 0.9739], ["O", "2i", 0.2286, -0.0111, 0.7019], ["O", "2i", 0.3174, 0.2936, 0.9224], ["O", "2i", 0.3517, 0.975, 0.2992], ["O", "2i", 0.3416, 0.4472, 0.3215], ["O", "2i", 0.3607, 0.763, 0.4479], ["O", "2i", 0.3851, 0.3281, 0.5719], ["O", "2i", 0.3941, 0.633, 0.1808], ["O", "2i", 0.506, 0.9001, 0.0713]], "relaxed_in": "r²SCAN+U (U = 2.5 eV on Fe)", "starting_structure": "a calculated one from the Materials Project"}, "values": {"band_gap_eV": 1.55, "gap_type": "between opposite spins", "valence_top_at": "zone-boundary point k = (0, 0.5, −0.5)", "conduction_bottom_at": "zone-boundary point k = (0.5, 0, 0)", "least_direct_gap_eV": 1.63, "least_direct_gap_at": "Γ", "sizes_of_the_largest_moments_within_atomic_spheres_μB": {"Fe": 4.02, "O": 0.18}}, "ground_state": {"method": "r²SCAN+U", "program": "dft", "energy_above_hull_meV_per_atom": 78, "band_gap_eV": 1.05, "magnetic_order": "ferrimagnetic"}, "notes_on_the_results": {"notes": ["The valence top is in the majority spin, and the conduction bottom in the other.", "The remaining notes are on the crystal's structure and ground state.", "The crystal's relaxation moved far from the starting structure."]}, "run_times": {"this_property": ["HSE06 single point with band energies (49 atoms, 18 k-points, bands at 6 k-points, spin-polarised): 5.5 min on 32 vCPUs (Intel Xeon)."]}}